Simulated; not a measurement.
{"formula": "MgCdSe2", "space_group": "R3m", "property": "point defect", "of": {"defect": "Cd on Mg's site"}, "method": {"name": "r²SCAN+rVV10 supercell at one k-point, searched from several starting structures in PBEsol, corrected for its size, and set against HSE06's band edges", "program": "VASP 6.6.1, with our DFT code for the band edges and the permittivity, and pydefect 0.10.1 for the correction"}, "notes": ["Charges from +2 to −2 were calculated, in a supercell of 48 atoms whose images lie 11.3 Å apart. There, at one mean-value k-point, away from Γ, VASP relaxed 17 defect structures with PBEsol, and then, with r²SCAN+rVV10, the best at each charge that the defect held. A relaxation stops, often at its first step in the second functional, once it is predicted to gain under 4 meV more in the first or 8 meV in the second, and that gain is counted. One that runs out of steps may have up to 50 meV left. The size correction (after Kumagai and Oba) uses a static permittivity of 7.9 to 8.1 by axis.", "An electron that might trap itself beside it wasn't sought. Only the nearest neighbours are listed, so longer bonds may be left out.", "The remaining notes are on the crystal's structure and ground state.", "The gap in r²SCAN+rVV10 is typically 20 to 30% too narrow, by our tests."], "caution": "Some of these results are doubtful; see the notes after them.", "structure": {"cell": {"a": 4.256, "c": 20.802}, "sites": [["Mg", "3a", 0, 0, 0], ["Cd", "3a", 0, 0, 0.4979], ["Se", "3a", 0, 0, 0.3709], ["Se", "3a", 0, 0, 0.8768]], "relaxed_in": "r²SCAN+rVV10", "starting_structure": "a calculated one from the Alexandria database"}, "values": {"host_band_gap_eV": 2.31, "stable_charges": [0], "transition_levels": [], "formation_energy_with_fermi_level_at_valence_band_top_eV": {"0": -0.03}, "formation_energy_with_fermi_level_in_mid_gap_eV": -0.03, "growth_for_these_energies": {"favours_the_defect": "most", "chemical_potentials_from_elements_at_0_K_eV": {"Cd": 0.0, "Mg": -1.49}, "in_equilibrium_with": ["the phases into which the crystal would decompose, in its place", "solid CdSe from the Materials Project", "solid MgSe from the Materials Project"]}}, "ground_state": {"method": "r²SCAN+rVV10", "program": "our DFT code", "energy_above_hull_meV_per_atom": 15, "magnetic_order": "none"}, "notes_on_the_results": {"notes": ["Aligned by the mean electrostatic potential, HSE06's valence-band top lies 0.30 eV below r²SCAN+rVV10's, and its conduction-band bottom 0.18 eV above r²SCAN+rVV10's, whose gap is 1.83 eV with the supercell's settings. Unless it is said below, a deep level stays put while those edges move, so its depth changes by that edge's shift.", "The defect is neutral at every Fermi level, with no level in the gap.", "At a charge of 0, it has 4 Se at 2.66 Å, where Mg had 4 Se at 2.57 Å.", "These energies put the crystal 15 meV per atom above its competing phases of other formulas, which is within the functional's error, so it is taken as level with them, which narrows the chemical potentials' range or fixes them.", "With the Fermi level at the valence-band top, the formation energy is 1.06 eV at a charge of +2. By these runs that charge is never stable, and in a larger cell the defect may not keep it.", "When neutral it costs about nothing, so it mixes freely with the host.", "Another form of this crystal is 1 meV per atom lower, so this one may be unstable to a distortion that this supercell can't hold."], "on_the_method": {"known_error": "This sort of defect wasn't checked systematically, but donors' levels deeper than 0.1 eV were 0.4 eV from measured ones on average, and anion vacancies' 0.6 eV; formation energies were 0.5 eV off for Schottky and Frenkel pairs, nearly all in halides, and a like calculation of neutral oxygen vacancies was 0.8 eV off."}}, "run_times": {"this_property": ["Our DFT code, r²SCAN single point, 2 runs (4 atoms): 6 s (108 k-points) and 9 s (392 k-points) on 4 vCPUs (AMD EPYC).", "Our DFT code, r²SCAN single point with band energies, 3 runs (4 atoms): from 6 s (108 k-points, bands at 3 k-points) to 9 s (108 k-points, bands at 68 k-points) on 4 vCPUs, summing to 21 s.", "Our DFT code, HSE06 single point (4 atoms, 108 k-points): 11 s on 16 vCPUs (Intel Xeon).", "Our DFT code, r²SCAN DFPT Γ-point phonons, permittivity and Born charges with their ground state (4 atoms, 196 k-points, further k-points of its own for the field's response): 69 s on 4 vCPUs (Intel Xeon).", "pydefect, finite-size charge corrections, 14 runs: 1 to 3 s each on 4 vCPUs (AMD EPYC), summing to 24 s.", "Its runs, timed or not, include those on the perfect crystal, and any on an element, but not those behind its hull of competing phases."]}}